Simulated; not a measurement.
{"material": "amorphous SiO₂/largely crystalline HfO₂ with an oxide layer of 50% Na and 50% Nb", "family": "dipole layers between amorphous silica and largely crystalline hafnia", "design": {"dopant": "Na", "codopant": "Nb", "share": 50}, "added_cations_1e14_per_cm2": {"Na": 3.63, "Nb": 3.63}, "method": "Learned potentials made this structure. NEP89 quenched the two films, and PET-MAD relaxed them, and then, with every mass set to 25 u, melted the middle of the stack at 5000 K, held it at 3200 K for 4.5 ps, cooled it to 1400 K in 9 ps and then to 100 K, and relaxed it. r²SCAN at 500 eV (PAW, Γ point, dipole correction) then relaxed it for up to 12 steps, towards 0.12 eV/Å. Atoms tagged 0 stayed where the potentials put them, and those tagged 2 moved as one body. The undoped stacks' and crystalline oxides' values were calculated beforehand in the DFT code, with the same PAW files. A threshold shift is the vacuum step of a blank, which is the same stack with a layer of HfO₂, less this stack's.", "check_against_measurements": "This method missed its check: for six elements, differences between mean shifts were 0.32 V off, where 0.25 was allowed and predicting no change gives 0.44. That supports a large change's direction, and not its size. The other quantities are unchecked. No measured shift was compared for Na. No measured shift was compared for Nb.", "limits": "There is no silicon channel, gate metal or fixed charge, and the layer was put at the interface by hand. The potentials have no explicit long-range electrostatics. PET-MAD's energies favour large dipoles more than r²SCAN's do, so it probably exaggerates differences between layers. The slab's free faces can set its gap. The melt's height is fixed by an assumed volume for each oxide, which the added thickness mostly repeats.", "note": "This is one small glass. Its step scatters from glass to glass by 0.6 to 1.2 V, depending on the layer, so only the mean of many is a prediction. A state's shares are as the DFT code divides it among the atoms, and another division would give other shares.", "zero_of_the_shifts": "The blank only adds HfO₂ to HfO₂, which should shift nothing, yet its vacuum step lies 0.26 ± 0.05 V from that of the stack with no layer, for an unknown cause. So the zero of these shifts is unsure by about that much, and those from the blank were mostly more negative than the measured ones.", "threshold_shift_of_all_cells_V": {"mean": -1.181, "standard_error": 0.086, "cells": 126, "mean_from_the_stack_with_no_layer": -0.92}, "r2SCAN": {"vacuum_step_hafnia_less_silica_eV": 0.084, "slab_gap_eV": 3.257, "highest_filled_state_shares": {"O": 0.95, "Si": 0.0, "Hf": 0.05, "Nb": 0.0, "Na": 0.0}, "lowest_empty_state_shares": {"O": 0.3, "Si": 0.01, "Hf": 0.0, "Nb": 0.68, "Na": 0.0}, "threshold_shift_V": -1.435, "largest_force_left_eV_per_angstrom": 0.372, "dopants": {"Na": {"effective_coordination_number": 3.82, "oxygen_bond_angstrom": 2.362, "share_of_its_oxygens_on_Si": 0.38, "share_of_its_oxygens_on_Hf": 0.56}, "Nb": {"effective_coordination_number": 4.5, "oxygen_bond_angstrom": 1.915, "share_of_its_oxygens_on_Si": 0.31, "share_of_its_oxygens_on_Hf": 0.38}}, "Si_O_Si_bridges": 45, "oxygens_on_one_Si": 6, "O_O_bonds": 0}, "structure_from_the_learned_potentials": {"cell_angstrom": [10.5, 10.5, 29.0], "elements": "O O O O Si O O Si O Si O Si O O O O O Si Si O O Si Si Si O Si O O O Si O O O Si Si O O O Si O Si O O Si O Si O O Si O O O O O Si O O O O O O Si O Si Si O O O Si O O Si O O Hf O O O O O Hf O Hf Hf O O O Hf Hf O Hf Hf O O Hf Hf O O O O O O O O O Hf O O Hf Hf O O O O O O O Hf O O O Hf Hf Hf O Hf Hf O O O Hf O O O Hf O O O Hf O Hf O Hf O O O O Nb O O Nb O O O Na Na Na O O O Na Nb O Nb", "tags": "11101010110011101010101001111111010100000111000000000001100111001111000111221212221211212222211111112212122121221211212111211122221221122111212211111111111111111111", "positions_angstrom": [[2.95, 6.181, 11.332], [8.754, 6.13, 9.662], [7.494, 3.31, 13.514], [5.884, 2.443, 5.571], [8.996, 3.617, 12.984], [0.564, 1.267, 5.486], [6.405, 1.347, 12.401], [8.22, 1.629, 8.371], [8.548, 4.924, 12.016], [4.131, 5.559, 10.395], [4.979, 0.571, 7.336], [3.121, 4.092, 7.754], [6.36, 9.258, 11.937], [0.24, 8.649, 9.892], [0.262, 5.998, 11.639], [8.508, 2.124, 5.331], [8.02, 8.55, 9.574], [9.2, 8.319, 5.948], [1.45, 7.944, 9.05], [8.0, 7.351, 5.342], [5.54, 0.609, 10.086], [5.835, 0.018, 8.589], [3.541, 1.3, 13.482], [1.862, 1.843, 8.848], [3.276, 1.653, 5.702], [4.399, 7.894, 9.061], [8.47, 2.07, 9.88], [3.448, 5.022, 9.023], [8.92, 7.758, 11.748], [1.535, 5.613, 10.765], [9.047, 8.838, 14.306], [1.255, 6.342, 9.326], [7.012, 6.582, 7.619], [9.203, 6.183, 11.255], [3.934, 6.487, 6.241], [2.942, 8.414, 9.588], [9.583, 1.3, 7.568], [5.411, 6.386, 5.546], [4.66, 1.943, 6.521], [0.157, 7.94, 5.299], [6.974, 6.236, 6.018], [9.332, 10.429, 11.105], [9.705, 2.457, 12.007], [5.577, 0.164, 11.697], [1.915, 0.639, 7.756], [9.534, 1.0, 5.964], [1.792, 3.168, 7.886], [2.84, 7.321, 5.381], [8.152, 7.243, 8.579], [7.395, 0.229, 8.183], [2.162, 9.77, 5.496], [4.149, 7.168, 7.682], [7.429, 4.682, 5.7], [3.195, 5.057, 6.466], [1.643, 8.293, 5.878], [3.114, 2.047, 9.882], [5.105, 6.79, 10.073], [9.048, 9.944, 5.697], [7.467, 2.858, 7.613], [1.971, 1.099, 13.99], [4.565, 4.119, 11.012], [3.17, 3.15, 11.084], [4.41, 3.12, 7.61], [1.981, 0.748, 6.111], [9.738, 1.481, 10.747], [0.589, 1.563, 9.86], [5.514, 8.968, 8.744], [9.299, 8.371, 18.311], [7.337, 3.072, 6.005], [9.196, 7.953, 7.551], [1.437, 8.235, 7.475], [9.27, 8.907, 10.558], [7.456, 0.72, 19.743], [0.618, 8.673, 20.016], [2.225, 0.58, 23.273], [0.472, 6.979, 23.697], [5.677, 3.407, 18.056], [2.228, 9.827, 21.689], [7.388, 8.664, 19.962], [5.726, 9.834, 21.686], [9.224, 0.582, 23.271], [5.725, 7.307, 21.886], [9.106, 10.004, 19.508], [5.725, 0.584, 23.27], [0.613, 2.628, 16.237], [8.694, 5.745, 17.728], [5.725, 2.057, 21.88], [7.38, 2.028, 18.137], [7.476, 8.421, 22.169], [7.476, 4.539, 23.642], [5.725, 5.834, 23.274], [0.477, 3.167, 22.171], [3.976, 4.538, 23.646], [0.554, 3.417, 19.983], [7.391, 7.307, 18.264], [0.694, 2.26, 18.268], [5.564, 8.673, 18.052], [7.046, 2.301, 16.064], [3.998, 5.941, 19.917], [8.85, 1.208, 14.276], [0.475, 4.537, 23.642], [9.226, 7.302, 21.876], [2.364, 0.989, 18.011], [7.478, 6.981, 23.696], [5.653, 6.142, 17.933], [7.476, 3.171, 22.168], [2.225, 7.3, 21.883], [9.226, 3.038, 18.124], [3.974, 8.419, 22.173], [9.087, 4.707, 19.438], [7.476, 9.789, 23.644], [0.474, 9.786, 23.64], [7.422, 3.389, 19.937], [2.225, 2.05, 21.882], [5.57, 0.878, 17.974], [3.978, 0.706, 19.944], [3.973, 6.98, 23.701], [5.75, 4.783, 19.581], [9.226, 2.053, 21.882], [0.13, 7.773, 16.351], [4.002, 3.428, 20.076], [2.213, 4.851, 19.569], [3.975, 3.17, 22.171], [4.011, 7.368, 18.503], [0.361, 5.88, 19.494], [2.22, 10.095, 19.561], [2.225, 5.83, 23.275], [5.725, 4.585, 21.688], [3.974, 1.73, 23.697], [3.976, 9.788, 23.646], [4.007, 2.146, 18.509], [7.474, 1.731, 23.695], [9.223, 9.83, 21.686], [2.371, 3.488, 18.11], [5.705, 10.037, 19.568], [9.226, 4.58, 21.685], [0.475, 1.728, 23.7], [3.97, 8.675, 20.074], [0.731, 7.491, 18.285], [2.388, 8.728, 18.071], [9.225, 5.833, 23.269], [0.326, 0.644, 19.468], [0.476, 8.416, 22.168], [2.227, 4.579, 21.69], [7.431, 5.937, 19.875], [6.57, 7.103, 13.986], [0.136, 0.046, 15.756], [9.274, 9.072, 16.229], [3.295, 2.631, 12.561], [8.658, 0.189, 17.543], [7.296, 8.624, 13.57], [4.074, 0.158, 12.384], [2.361, 6.219, 17.97], [6.614, 10.106, 14.574], [6.312, 4.665, 16.094], [6.667, 3.218, 11.222], [10.053, 4.893, 16.02], [4.672, 1.517, 14.606], [1.782, 4.004, 10.838], [7.654, 8.142, 16.385], [5.04, 10.106, 16.18], [6.98, 1.563, 14.366], [10.09, 3.675, 14.135], [0.254, 1.587, 14.793]]}, "structure_after_r2SCAN": {"cell_angstrom": [10.5, 10.5, 29.0], "elements": "O O O O Si O O Si O Si O Si O O O O O Si Si O O Si Si Si O Si O O O Si O O O Si Si O O O Si O Si O O Si O Si O O Si O O O O O Si O O O O O O Si O Si Si O O O Si O O Si O O Hf O O O O O Hf O Hf Hf O O O Hf Hf O Hf Hf O O Hf Hf O O O O O O O O O Hf O O Hf Hf O O O O O O O Hf O O O Hf Hf Hf O Hf Hf O O O Hf O O O Hf O O O Hf O Hf O Hf O O O O Nb O O Nb O O O Na Na Na O O O Na Nb O Nb", "tags": "11101010110011101010101001111111010100000111000000000001100111001111000111221212221211212222211111112212122121221211212111211122221221122111212211111111111111111111", "positions_angstrom": [[2.929, 6.17, 11.333], [8.718, 6.121, 9.672], [7.69, 3.196, 13.727], [5.884, 2.443, 5.571], [9.149, 3.62, 13.084], [0.564, 1.267, 5.486], [6.672, 1.294, 12.333], [8.22, 1.629, 8.371], [8.516, 4.895, 12.063], [4.112, 5.53, 10.414], [4.979, 0.571, 7.336], [3.121, 4.092, 7.754], [6.51, 9.25, 11.746], [0.249, 8.619, 9.885], [0.236, 5.978, 11.607], [8.508, 2.124, 5.331], [8.035, 8.554, 9.556], [9.2, 8.319, 5.948], [1.458, 7.911, 9.048], [8.0, 7.351, 5.342], [5.568, 0.66, 10.054], [5.835, 0.018, 8.589], [3.711, 1.22, 13.493], [1.862, 1.843, 8.848], [3.276, 1.653, 5.702], [4.403, 7.874, 9.076], [8.486, 2.063, 9.873], [3.459, 5.002, 9.028], [8.919, 7.749, 11.736], [1.524, 5.584, 10.769], [9.025, 8.416, 14.409], [1.263, 6.307, 9.313], [7.012, 6.582, 7.619], [9.171, 6.136, 11.268], [3.934, 6.487, 6.241], [2.941, 8.384, 9.592], [9.583, 1.3, 7.568], [5.411, 6.386, 5.546], [4.66, 1.943, 6.521], [0.157, 7.94, 5.299], [6.974, 6.236, 6.018], [9.374, 10.419, 11.1], [9.719, 2.474, 12.009], [5.754, 0.176, 11.635], [1.915, 0.639, 7.756], [9.534, 1.0, 5.964], [1.792, 3.168, 7.886], [2.84, 7.321, 5.381], [8.152, 7.243, 8.579], [7.395, 0.229, 8.183], [2.162, 9.77, 5.496], [4.149, 7.168, 7.682], [7.429, 4.682, 5.7], [3.195, 5.057, 6.466], [1.643, 8.293, 5.878], [3.113, 2.035, 9.879], [5.099, 6.754, 10.074], [9.048, 9.944, 5.697], [7.467, 2.858, 7.613], [2.261, 0.819, 14.148], [4.532, 4.095, 11.061], [3.156, 3.098, 11.121], [4.41, 3.12, 7.61], [1.981, 0.748, 6.111], [9.74, 1.497, 10.762], [0.589, 1.57, 9.854], [5.5, 8.97, 8.76], [9.312, 7.652, 18.452], [7.337, 3.072, 6.005], [9.196, 7.953, 7.551], [1.437, 8.235, 7.475], [9.282, 8.908, 10.536], [7.526, 0.058, 19.761], [0.621, 8.049, 20.114], [2.234, -0.061, 23.372], [0.481, 6.338, 23.796], [5.694, 2.773, 18.149], [2.237, 9.186, 21.788], [7.419, 8.032, 20.086], [5.735, 9.193, 21.784], [9.233, -0.06, 23.37], [5.734, 6.666, 21.985], [9.172, 9.321, 19.616], [5.734, -0.057, 23.369], [0.488, 2.049, 16.32], [8.607, 5.027, 17.806], [5.734, 1.416, 21.979], [7.354, 1.472, 18.281], [7.485, 7.78, 22.268], [7.485, 3.898, 23.741], [5.734, 5.193, 23.373], [0.486, 2.526, 22.27], [3.985, 3.897, 23.745], [0.582, 2.776, 20.076], [7.417, 6.653, 18.42], [0.697, 1.621, 18.35], [5.626, 8.002, 18.212], [7.228, 1.788, 16.174], [3.999, 5.312, 20.034], [9.094, 0.966, 14.237], [0.484, 3.896, 23.741], [9.235, 6.661, 21.975], [2.367, 0.351, 18.108], [7.487, 6.34, 23.795], [5.664, 5.496, 18.054], [7.485, 2.53, 22.267], [2.234, 6.659, 21.982], [9.225, 2.348, 18.309], [3.983, 7.778, 22.272], [9.099, 4.049, 19.541], [7.484, 9.148, 23.743], [0.483, 9.145, 23.739], [7.394, 2.748, 20.044], [2.234, 1.409, 21.98], [5.62, 0.226, 18.031], [4.013, 0.079, 20.012], [3.982, 6.338, 23.8], [5.74, 4.154, 19.694], [9.235, 1.412, 21.98], [0.148, 7.102, 16.462], [4.005, 2.785, 20.147], [2.222, 4.19, 19.661], [3.984, 2.529, 22.27], [4.023, 6.726, 18.619], [0.348, 5.226, 19.553], [2.244, 9.467, 19.661], [2.234, 5.189, 23.374], [5.734, 3.944, 21.786], [3.983, 1.089, 23.796], [3.985, 9.147, 23.745], [4.018, 1.492, 18.571], [7.483, 1.09, 23.794], [9.232, 9.189, 21.785], [2.373, 2.844, 18.183], [5.74, 9.407, 19.673], [9.235, 3.938, 21.784], [0.484, 1.087, 23.799], [3.986, 8.049, 20.173], [0.768, 6.856, 18.396], [2.406, 8.091, 18.187], [9.234, 5.192, 23.367], [0.347, 0.01, 19.568], [0.485, 7.775, 22.267], [2.236, 3.938, 21.789], [7.447, 5.3, 20.012], [6.484, 7.11, 13.75], [0.328, -0.633, 15.73], [9.292, 8.424, 16.327], [3.257, 2.509, 12.574], [8.832, -0.555, 17.555], [7.416, 8.498, 13.351], [4.287, 0.136, 12.377], [2.379, 5.573, 18.086], [6.761, 9.95, 14.43], [6.659, 4.161, 16.317], [6.688, 3.382, 11.545], [10.292, 4.652, 16.075], [4.976, 1.605, 14.446], [1.788, 3.979, 10.864], [7.663, 7.522, 16.502], [5.894, 9.127, 16.317], [7.1, 1.4, 14.375], [10.295, 3.867, 14.096], [0.389, 0.931, 14.891]]}, "run_times": ["melt and quench of 2 cells with the learned potential PET-MAD, 64 runs (164 atoms): 2,143 to 8,063 s each on 4 vCPUs (AMD EPYC, Intel Xeon).", "r²SCAN relaxation, 127 runs (164 atoms): 98 to 1,112 s each on 16 vCPUs (AMD EPYC, Intel Xeon).", "HSE06 single point, 3 runs (164 atoms): 463 to 929 s each on 16 vCPUs (AMD EPYC, Intel Xeon)."]}